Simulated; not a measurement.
{"formula": "AgCrHfS4", "space_group": "P2/m", "property": "orbital make-up of the electronic states", "method": {"name": "r²SCAN, with Löwdin's projections of the states", "program": "our DFT code", "known_error": "In our tests on 61 crystals, our DFT code and VASP agreed within 0.05 eV on a centre and 1 point on a share nine times in ten, but another choice of orbitals often changes a share by 10 to 60% of itself, and typically moves a centre by 0.1 eV, or by 0.3 for an early metal's d and 0.7 for a metal's p."}, "notes": ["Our DFT code projects the states on free atoms' orbitals, made orthogonal by Löwdin's method, and our own script averages over energy, so counts and shares are approximate.", "A shell's centre is the mean energy of the middle 80% of its filled states, over all its element's atoms, and its marks are the means around their 10% and 90% points. Its count includes its share of the bonds, so a formally empty shell has one too.", "The shares of the highest filled and the lowest empty state are means over any states that are degenerate with them. Those within 0.3 eV can differ, since a flatter band nearby can outweigh that state.", "The rest of the states lies in shells that aren't named, such as most elements' outer s, or in no orbital, as between the atoms. Most metals' empty p shells aren't projected on, so their neighbours' counts and shares take in part of that weight.", "These states are calculated without spin–orbit coupling, which would split Hf 5d.", "The remaining notes are on the crystal's structure and ground state.", "r²SCAN can choose the wrong magnetic order, or give one to a crystal that really has none."], "caution": "The crystal's structure or ground state is in some doubt; see the notes after the results.", "values": {"filled_shells": {"Ag 4d": {"electrons_per_atom": 9.8, "centre_eV": -3.34, "lower_mark_eV": -4.6, "upper_mark_eV": -1.7}, "Cr 3d": {"electrons_per_atom": 4.7, "centre_eV": -2.32, "lower_mark_eV": -5.3, "upper_mark_eV": -0.9}, "Hf 5d": {"electrons_per_atom": 2.6, "centre_eV": null, "lower_mark_eV": null, "upper_mark_eV": -1.7}, "S 3p": {"electrons_per_atom": 4.7, "centre_eV": -3.06, "lower_mark_eV": -5.1, "upper_mark_eV": -0.9}}, "shares_within_0.3_eV_of_the_valence_band_top_percent": {"S 3p": 70, "Ag 4d": 16, "Cr 3d": 7, "Hf 5d": 3, "the rest": 4}, "shares_within_0.3_eV_of_the_conduction_band_bottom_percent": {"Cr 3d": 35, "Hf 5d": 33, "S 3p": 17, "Ag 4d": 1, "the rest": 14}, "shares_of_the_highest_filled_state_percent": {"S 3p": 71, "Ag 4d": 20, "Cr 3d": 2, "Hf 5d": 2, "the rest": 4}, "shares_of_the_lowest_empty_state_percent": {"Hf 5d": 57, "Cr 3d": 15, "S 3p": 13, "Ag 4d": 1, "the rest": 15}}, "structure": {"cell": {"a": 6.128, "b": 3.604, "c": 12.964, "beta": 86.31}, "sites": [["Ag", "1a", 0, 0, 0], ["Ag", "1h", 0.5, 0.5, 0.5], ["Cr", "2m", 0.0385, 0, 0.7478], ["Hf", "2n", 0.5268, 0.5, 0.7541], ["S", "2m", 0.2788, 0, 0.3569], ["S", "2m", 0.3437, 0, 0.8648], ["S", "2n", 0.1309, 0.5, 0.1461], ["S", "2n", 0.2011, 0.5, 0.6432]], "relaxed_in": "r²SCAN", "starting_structure": "a calculated one from the Materials Project"}, "ground_state": {"method": "r²SCAN", "program": "our DFT code", "energy_above_hull_meV_per_atom": 28, "magnetic_order": "antiferromagnetic"}, "notes_on_the_results": {"notes": ["Part of Hf 5d lies far down, among the s bands, which pull its lower mark down to −12.3 eV, and can pull its centre too, which comes out at −4.38 eV, so neither is given as a value.", "Energies are from the valence-band top, and states are counted down to −12 eV, or −17 for Cr 3d, Hf 5d and S 3p. A shell may have gaps between its marks, so its centre is a mean and needn't be a level. Weight in a distant band can pull a mark far out, and the centre too.", "The remaining notes are on the crystal's structure and ground state.", "Another structure of this formula, one from the Materials Project in space group Imma, lies 24 meV per atom below the crystal.", "Without a U, the gap in r²SCAN of a compound with moments on an open d shell can be several times too narrow."]}, "run_times": {"this_property": ["Our DFT code, r²SCAN single point with density of states (28 atoms, 63 k-points, 375-point k-mesh for the density of states, spin-polarised): 1.8 min on 16 vCPUs (AMD EPYC)."]}}